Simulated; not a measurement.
{"formula": "ZrCrCo4", "space_group": "F-43m", "property": "magnetic moments under pressure", "method": {"name": "r²SCAN, from cells of slightly less and more volume with the shape and atoms relaxed, at 0 K", "program": "dft", "known_error": "In our tests of r²SCAN on three strongly magnetic metals, the net moment's fall with pressure was within 12% of the measured one in two of them, but three times too small in YFe₂, and in 29 crystals whose d ln m/d ln V was 1 or more, another meta-GGA found no magnetic order in half, and typically differed by a factor of two in the rest."}, "notes": ["The remaining notes are on the crystal's structure and ground state.", "r²SCAN puts the magnetic metals Cr, Fe and Co too low in energy beside many of their compounds, so one that has been made can seem unstable, most of all where that element is among its competing phases.", "r²SCAN can give a metal moments that are too large, or that the real one lacks, and can choose the wrong order."], "caution": "Some of these results are doubtful; see the notes after them.", "structure": {"cell": {"a": 6.811}, "sites": [["Zr", "4a", 0, 0, 0], ["Cr", "4c", 0.25, 0.25, 0.25], ["Co", "16e", 0.6248, 0.6248, 0.6248]], "relaxed_in": "r²SCAN", "starting_structure": "a calculated one from the Alexandria database"}, "values": {"log_moment_slope_with_log_volume": 0.84, "hydrostatic_bulk_modulus_GPa": 166}, "ground_state": {"method": "r²SCAN", "program": "dft", "energy_above_hull_meV_per_atom": 51, "magnetic_order": "ferromagnetic"}, "notes_on_the_results": {"notes": ["With 2% less and more volume (steps of 0.02 in ln V), and the shape and atoms relaxed, in the same magnetic order, the pressure changes by +3.48 and −3.16 GPa, which is a bulk modulus of 166 GPa.", "The integral of the spin density's size, which is 1.96 μB per atom, changes by −1.68% when squeezed and by +1.68% when stretched, so d ln m/d ln V is 0.84. The net moment changes by −0.141 and +0.141 μB per formula unit.", "Its elastic constants didn't settle whether the structure is mechanically stable, and these results are for it with its symmetry kept."]}, "run_times": {"this_property": ["r²SCAN relaxation in a fixed cell, 3 runs (6 atoms, 10×10×10 k-mesh, spin-polarised): from 13 s (3 steps) to 18 s (2 steps) on 16 vCPUs (Intel Xeon), summing to 47 s."]}}